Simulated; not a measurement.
{"formula": "Y3AuTe2", "space_group": "Fddd", "property": "plasma frequency and Fermi velocity", "method": {"name": "r²SCAN+rVV10", "program": "The DFT code and BoltzTraP2 26.3.1", "known_error": "In our tests on 28 metals, its plasma frequencies missed the measured ones by 13% in the median and were mostly too high, most of all in the magnets Fe and FeSn, at 1.7 and 2.6 times the measured."}, "notes": ["BoltzTraP2 interpolated the bands from 1031 irreducible k-points. The sums over the Fermi surface are at 300 K, without spin–orbit coupling. The plasma frequency is Drude's, unscreened. All electrons are taken to have one mean free path λ, which isn't calculated. Correlations that make electrons heavier are left out."], "structure": {"origin_choice": 2, "cell": {"a": 8.725, "b": 12.165, "c": 25.472}, "sites": [["Y", "16e", 0.3528, 0.125, 0.125], ["Y", "32h", 0.1137, 0.3644, 0.2125], ["Au", "16g", 0.125, 0.125, 0.0415], ["Te", "16g", 0.125, 0.125, 0.3785], ["Te", "16g", 0.125, 0.125, 0.545]], "relaxed_in": "r²SCAN+rVV10", "starting_structure": "a calculated one from the Alexandria database"}, "values": {"plasma_frequency_eV": 1.6, "rms_fermi_velocity_1e5_m_per_s": 1.98, "resistivity_times_mean_free_path_1e-16_ohm_m2": 42.2, "lowest_plasma_frequency_eV": 1.41, "highest_plasma_frequency_eV": 1.71, "resistivity_times_mean_free_path_along_best_axis_1e-16_ohm_m2": 38.0, "resistivity_times_mean_free_path_along_worst_axis_1e-16_ohm_m2": 52.2}, "ground_state": {"method": "r²SCAN+rVV10", "program": "dft", "energy_above_hull_meV_per_atom": 45, "magnetic_order": "none"}, "notes_on_the_results": {"notes": ["The plasma frequency is 1.71 eV along a, 1.66 along b and 1.41 along c, with a root mean square of 1.60. On their own k-mesh, these sums have 0.70 states per eV and atom at the Fermi level.", "The resistivity times λ is 38.0 × 10⁻¹⁶ Ω m² along a, 39.1 along b and 52.2 along c, with a harmonic mean of 42.2."]}, "run_times": {"this_property": ["r²SCAN+rVV10 single point with band energies, 9 runs (24 atoms, 96 k-points): from 41 s (bands at 30 k-points) to 7.3 min (bands at 1,031 k-points) on 16 vCPUs (Intel Xeon), summing to 27 min.", "BoltzTraP2, band interpolation and Boltzmann transport, 5 runs (24 atoms): from 2 s (11 bands, 30 irreducible k-points) to 6 s (12 bands, 1,031 irreducible k-points) on 4 vCPUs, summing to 15 s.", "Together these used 7.3 vCPU-hours."]}}